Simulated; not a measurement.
{"formula": "YAgF4", "space_group": "I4_1md", "property": "band gap", "method": {"name": "HSE06, without phonons or spin–orbit coupling, but for the values that name the coupling", "program": "dft"}, "caution": "The crystal's structure or ground state is in some doubt; see the notes after the results.", "values": {"band_gap_eV": 4.26, "gap_type": "direct", "valence_top_at": "Γ", "conduction_bottom_at": "Γ", "least_direct_gap_eV": 4.26, "band_gap_with_spin_orbit_eV": 4.21}, "structure": {"cell": {"a": 7.39, "c": 7.483}, "sites": [["Ag", "4a", 0, 0, 0], ["Y", "4a", 0, 0, 0.4875], ["F", "8b", 0, 0.1977, 0.2816], ["F", "8b", 0, 0.2017, 0.709]], "relaxed_in": "r²SCAN", "starting_structure": "a calculated one from the Alexandria database"}, "ground_state": {"method": "r²SCAN", "program": "dft", "energy_above_hull_meV_per_atom": 135, "band_gap_eV": 2.78, "magnetic_order": "none"}, "notes_on_the_results": {"notes": ["The gap with spin–orbit coupling is HSE06's, less the 0.05 eV that the coupling takes from the gap in r²SCAN on this structure.", "The remaining notes are on the crystal's structure and ground state.", "The crystal lies 135 meV per atom above another structure of this formula, one built by analogy with a form of KGdF₄, in space group Pnma."], "on_the_method": {"known_error": "In our tests on ten ionic halides to which it gave 4 to 6 eV, HSE06 was 1.1 to 2.6 eV narrower than the measured band gap."}}, "run_times": {"this_property": ["HSE06 single point with band energies (12 atoms, 45 k-points, bands at 5 k-points): 33 s on 16 vCPUs (Intel Xeon).", "r²SCAN+SOC single point with band energies (12 atoms, 45 k-points, with a search for the band edges over many further k-points): 41 s on 16 vCPUs (Intel Xeon).", "Together these used 20 vCPU-minutes.", "Of these, the runs added for a study of the band edges with spin–orbit coupling (methods run: r²SCAN+SOC) used 11 vCPU-minutes.", "A calculation may also rest on runs that weren't added for it."]}}